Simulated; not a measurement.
{"formula": "PbBiVO5", "space_group": "C2/m", "property": "elastic stiffness", "method": {"name": "r²SCAN, from the stresses under small strains with the atoms relaxed, at 0 K", "program": "dft", "known_error": "In our tests of r²SCAN on semiconductors and insulators without moments, the bulk modulus was typically 6% from the measured one (167 crystals), and the shear modulus 4%, mostly too high (57)."}, "notes": ["The values leave out spin–orbit coupling.", "The remaining notes are on the crystal's structure and ground state.", "A real form can lie above another if it is made at high pressure or temperature. DFT can also misrank two forms, as r²SCAN puts rutile above anatase, and hcp Co above bcc.", "With spin–orbit coupling a gap in r²SCAN is usually too narrow, so it needn't be nearer the real one than the gap without."], "caution": "Some of these results are doubtful; see the notes after them.", "values": {"bulk_modulus_GPa": null, "shear_modulus_GPa": null, "young_modulus_GPa": null, "poisson_ratio": null, "elastically_stable": null, "elastic_constants_GPa": null, "density_g_per_cm3": 7.46}, "structure": {"cell": {"a": 13.316, "b": 5.561, "c": 7.119, "beta": 112.45}, "sites": [["Pb", "4i", 0.1586, 0, 0.1203], ["Bi", "4i", 0.4877, 0, 0.7473], ["V", "4i", 0.1638, 0, 0.6534], ["O", "4g", 0, 0.2645, 0], ["O", "4i", 0.092, 0, 0.3977], ["O", "4i", 0.3003, 0, 0.7069], ["O", "8j", 0.1367, 0.2484, 0.7708]], "relaxed_in": "r²SCAN", "starting_structure": "a calculated one from the Materials Project"}, "ground_state": {"method": "r²SCAN", "program": "dft", "energy_above_hull_meV_per_atom": 9, "magnetic_order": "none"}, "notes_on_the_results": {"notes": ["A strain of about 1% moves atoms by up to 0.16 Å, too far for the stresses to be taken as linear in it, so there are no reliable elastic constants. The crystal is very soft along that motion, or unstable. Atoms of the site O2, counting that element's sites in the structure's order, move furthest, one of them roughly along b, under the strain ε₂ = +1%, ε₄ = −1.5% (x along a and y in the plane of a and b).", "A linear fit to the stresses all the same gives, in GPa, C₁₁ = 153, C₁₂ = 70.2, C₁₃ = 28.4, C₂₂ = 117, C₂₃ = 27.3, C₃₃ = 91.3, C₄₄ = −33.9, C₅₅ = 38.5, C₆₆ = 25.0, C₁₅ = 6.9, C₂₅ = 5.4, C₃₅ = −20.8, C₄₆ = −11.3 (atoms relaxed under strains of about 1%, x along a and y in the plane of a and b). By those the crystal would be mechanically unstable, but such a fit can't show that it is. These numbers may be far off, and don't count as results.", "The remaining notes are on the crystal's structure and ground state.", "The crystal lies 9 meV per atom above another structure of this formula, one from the Materials Project in space group P-1.", "Without spin–orbit coupling, a wide gap in r²SCAN of an oxide of Bi is typically within about 10% of the measured edge of absorption."]}, "run_times": {"this_property": ["r²SCAN relaxation in a fixed cell for the elastic constants, 8 runs (16 atoms, 100 k-points): from 12 s (7 steps) to 36 s (8 steps) on 16 vCPUs (AMD EPYC), summing to 3.1 min."]}}